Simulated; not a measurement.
{"series": "Core levels of the products of the adsorption of compounds of W on bare Ir(111)", "what_changes": "the ligands", "about": "These values are gathered from the members' own records, and the series may have further members that aren't given here. A pair of members is compared in the methods that have both. The methods disagree on it if two put it in opposite orders, each by more than any stated margin, and it's otherwise too close to tell if one is within that margin. Signs are counted likewise. A percentage is null where the mean size is within the margin. Agreement between methods doesn't show that they're right.", "quantities": [{"quantity": "W 4f7/2 binding energy from the Fermi level, in eV", "methods_and_checks": ["Plane-wave PAW DFT in VASP 6.6.1, as the difference of total energies with and without a core hole, corrected on a surface for the hole's periodic images. Each functional takes the same structure, which r²SCAN+rVV10 in our DFT code relaxed, mostly from a learned potential's proposal. Each element's binding energies are tied to one measured line, so the functionals' agreement on their size shows little, and it's their changes between members that test them. The runs have a frozen core, and on our test molecules r²SCAN's 2p shifts of Al, Si, P and S were on average 6 to 7% larger than all-electron PySCF's, by up to 0.6 eV, and some metals' were off by as large a share or more. A small shift whose initial- and final-state parts nearly cancel can be off by a larger one. A member with unlike atoms of an element gives the sort that its note names. Unless the quantity names an element, that atom can be of another element from one member to the next, as the one that binds comes first. Outside metals each face has its own zero, its vacuum level, so a change of binding energy between faces includes that of their potentials, and spectra wouldn't show it as it stands. Members can differ in their site and coverage, and their own records have the known errors."], "members": [{"member": "WOCl4", "note": "4f7/2 of W in Cl3OW, bonded to O and 3 Cl, and to 2 Ir of the surface; its sort is unchecked against measurements", "r²SCAN": 33.01, "RPBE": 32.86, "PBEsol": 32.84}, {"member": "WCl6", "note": "4f7/2 of W in Cl5W, bonded to 5 Cl, and to 3 Ir of the surface; its sort is unchecked against measurements", "r²SCAN": 32.45, "RPBE": 32.4, "PBEsol": 32.39}, {"member": "W(CO)6", "note": "4f7/2 of W in C4O4W, bonded to 4 C, and to 3 Ir of the surface; its sort is unchecked against measurements", "r²SCAN": 30.99, "RPBE": 31.0}], "agreement": {"margin": 0.1, "all methods": {"on_each_member's_sign": {"agree": 3, "disagree": 0}, "on_each_pair's_order": {"agree": 3, "disagree": 0}}, "RPBE against r²SCAN": {"on_each_member's_sign": {"agree": 3, "disagree": 0}, "on_each_pair's_order": {"agree": 3, "disagree": 0}, "mean_difference": -0.0633, "mean_absolute_difference_as_percent_of_the_mean_size": 0.2, "mean_absolute_difference_in_changes_between_members_as_percent_of_their_mean_size": 7.9}, "PBEsol against r²SCAN": {"on_each_member's_sign": {"agree": 2, "disagree": 0}, "on_each_pair's_order": {"agree": 1, "disagree": 0}, "mean_difference": -0.115, "mean_absolute_difference_as_percent_of_the_mean_size": 0.4, "mean_absolute_difference_in_changes_between_members_as_percent_of_their_mean_size": 19.6}}}, {"quantity": "shift of the named atom's line from the free molecule's, in eV", "methods_and_checks": ["Plane-wave PAW DFT in VASP 6.6.1, as the difference of total energies with and without a core hole, corrected on a surface for the hole's periodic images. Each functional takes the same structure, which r²SCAN+rVV10 in our DFT code relaxed, mostly from a learned potential's proposal. Each element's binding energies are tied to one measured line, so the functionals' agreement on their size shows little, and it's their changes between members that test them. The runs have a frozen core, and on our test molecules r²SCAN's 2p shifts of Al, Si, P and S were on average 6 to 7% larger than all-electron PySCF's, by up to 0.6 eV, and some metals' were off by as large a share or more. A small shift whose initial- and final-state parts nearly cancel can be off by a larger one. A member with unlike atoms of an element gives the sort that its note names. Unless the quantity names an element, that atom can be of another element from one member to the next, as the one that binds comes first. Outside metals each face has its own zero, its vacuum level, so a change of binding energy between faces includes that of their potentials, and spectra wouldn't show it as it stands. Members can differ in their site and coverage, and their own records have the known errors."], "members": [{"member": "WOCl4", "note": "4f7/2 of W in Cl3OW, bonded to O and 3 Cl, and to 2 Ir of the surface; counted from free WOCl4's W bonded to O and 4 Cl; its sort is unchecked against measurements", "r²SCAN": -4.32, "RPBE": -4.2, "PBEsol": -3.93}, {"member": "WCl6", "note": "4f7/2 of W in Cl5W, bonded to 5 Cl, and to 3 Ir of the surface; counted from free WCl6's W bonded to 6 Cl; its sort is unchecked against measurements", "r²SCAN": -5.16, "RPBE": -4.9, "PBEsol": -4.59}], "agreement": {"margin": 0.1, "all methods": {"on_each_member's_sign": {"agree": 2, "disagree": 0}, "on_each_pair's_order": {"agree": 1, "disagree": 0}}, "RPBE against r²SCAN": {"on_each_member's_sign": {"agree": 2, "disagree": 0}, "on_each_pair's_order": {"agree": 1, "disagree": 0}, "mean_difference": 0.19, "mean_absolute_difference_as_percent_of_the_mean_size": 4.0, "mean_absolute_difference_in_changes_between_members_as_percent_of_their_mean_size": 16.7}, "PBEsol against r²SCAN": {"on_each_member's_sign": {"agree": 2, "disagree": 0}, "on_each_pair's_order": {"agree": 1, "disagree": 0}, "mean_difference": 0.48, "mean_absolute_difference_as_percent_of_the_mean_size": 10.1, "mean_absolute_difference_in_changes_between_members_as_percent_of_their_mean_size": 21.4}}}, {"quantity": "Cl 2p3/2 binding energy from the Fermi level, in eV", "methods_and_checks": ["Plane-wave PAW DFT in VASP 6.6.1, as the difference of total energies with and without a core hole, corrected on a surface for the hole's periodic images. Each functional takes the same structure, which r²SCAN+rVV10 in our DFT code relaxed, mostly from a learned potential's proposal. Each element's binding energies are tied to one measured line, so the functionals' agreement on their size shows little, and it's their changes between members that test them. The runs have a frozen core, and on our test molecules r²SCAN's 2p shifts of Al, Si, P and S were on average 6 to 7% larger than all-electron PySCF's, by up to 0.6 eV, and some metals' were off by as large a share or more. A small shift whose initial- and final-state parts nearly cancel can be off by a larger one. A member with unlike atoms of an element gives the sort that its note names. Unless the quantity names an element, that atom can be of another element from one member to the next, as the one that binds comes first. Outside metals each face has its own zero, its vacuum level, so a change of binding energy between faces includes that of their potentials, and spectra wouldn't show it as it stands. Members can differ in their site and coverage, and their own records have the known errors."], "members": [{"member": "WOCl4", "note": "2p3/2 of Cl, bonded to 3 Ir of the surface; its sort is unchecked against measurements", "r²SCAN": 198.71, "RPBE": 198.8, "PBEsol": 198.85}, {"member": "WCl6", "note": "2p3/2 of Cl, bonded to 3 Ir of the surface; its sort is unchecked against measurements", "r²SCAN": 198.64, "RPBE": 198.73, "PBEsol": 198.79}], "agreement": {"margin": 0.1, "all methods": {"on_each_member's_sign": {"agree": 2, "disagree": 0}, "on_each_pair's_order": {"agree": 0, "disagree": 0, "too_close_to_tell": 1}}, "RPBE against r²SCAN": {"on_each_member's_sign": {"agree": 2, "disagree": 0}, "on_each_pair's_order": {"agree": 0, "disagree": 0, "too_close_to_tell": 1}, "mean_difference": 0.09, "mean_absolute_difference_as_percent_of_the_mean_size": 0.0, "mean_absolute_difference_in_changes_between_members_as_percent_of_their_mean_size": null}, "PBEsol against r²SCAN": {"on_each_member's_sign": {"agree": 2, "disagree": 0}, "on_each_pair's_order": {"agree": 0, "disagree": 0, "too_close_to_tell": 1}, "mean_difference": 0.145, "mean_absolute_difference_as_percent_of_the_mean_size": 0.1, "mean_absolute_difference_in_changes_between_members_as_percent_of_their_mean_size": null}}}, {"quantity": "O 1s binding energy from the Fermi level, in eV", "methods_and_checks": ["Plane-wave PAW DFT in VASP 6.6.1, as the difference of total energies with and without a core hole, corrected on a surface for the hole's periodic images. Each functional takes the same structure, which r²SCAN+rVV10 in our DFT code relaxed, mostly from a learned potential's proposal. Each element's binding energies are tied to one measured line, so the functionals' agreement on their size shows little, and it's their changes between members that test them. The runs have a frozen core, and on our test molecules r²SCAN's 2p shifts of Al, Si, P and S were on average 6 to 7% larger than all-electron PySCF's, by up to 0.6 eV, and some metals' were off by as large a share or more. A small shift whose initial- and final-state parts nearly cancel can be off by a larger one. A member with unlike atoms of an element gives the sort that its note names. Unless the quantity names an element, that atom can be of another element from one member to the next, as the one that binds comes first. Outside metals each face has its own zero, its vacuum level, so a change of binding energy between faces includes that of their potentials, and spectra wouldn't show it as it stands. Members can differ in their site and coverage, and their own records have the known errors."], "members": [{"member": "WOCl4", "note": "1s of O in Cl3OW, bonded to W, and to Ir of the surface; its sort is unchecked against measurements", "r²SCAN": 530.27, "RPBE": 530.33, "PBEsol": 530.5}, {"member": "W(CO)6", "note": "1s of O in C4O4W, bonded to C; the mean of 1 at 530.74 and 3 at 531.71 in r²SCAN; its sort is unchecked against measurements", "r²SCAN": 531.47, "RPBE": 531.44}], "agreement": {"margin": 0.1, "all methods": {"on_each_member's_sign": {"agree": 2, "disagree": 0}, "on_each_pair's_order": {"agree": 1, "disagree": 0}}, "RPBE against r²SCAN": {"on_each_member's_sign": {"agree": 2, "disagree": 0}, "on_each_pair's_order": {"agree": 1, "disagree": 0}, "mean_difference": 0.015, "mean_absolute_difference_as_percent_of_the_mean_size": 0.0, "mean_absolute_difference_in_changes_between_members_as_percent_of_their_mean_size": 7.5}}}, {"quantity": "shift from the substrate's own line, of a surface atom that the species has changed, in eV", "methods_and_checks": ["Plane-wave PAW DFT in VASP 6.6.1, as the difference of total energies with and without a core hole, corrected on a surface for the hole's periodic images. Each functional takes the same structure, which r²SCAN+rVV10 in our DFT code relaxed, mostly from a learned potential's proposal. Each element's binding energies are tied to one measured line, so the functionals' agreement on their size shows little, and it's their changes between members that test them. The runs have a frozen core, and on our test molecules r²SCAN's 2p shifts of Al, Si, P and S were on average 6 to 7% larger than all-electron PySCF's, by up to 0.6 eV, and some metals' were off by as large a share or more. A small shift whose initial- and final-state parts nearly cancel can be off by a larger one. A member with unlike atoms of an element gives the sort that its note names. Unless the quantity names an element, that atom can be of another element from one member to the next, as the one that binds comes first. Outside metals each face has its own zero, its vacuum level, so a change of binding energy between faces includes that of their potentials, and spectra wouldn't show it as it stands. Members can differ in their site and coverage, and their own records have the known errors."], "members": [{"member": "WOCl4", "note": "4f7/2 of surface Ir bonded to 9 Ir, and to O of the species; its sort is unchecked against measurements", "r²SCAN": -0.09, "RPBE": -0.09, "PBEsol": -0.09}, {"member": "WCl6", "note": "4f7/2 of surface Ir bonded to 9 Ir, and to Cl of the species; its sort is unchecked against measurements", "r²SCAN": -0.3, "RPBE": -0.3, "PBEsol": -0.28}, {"member": "W(CO)6", "note": "4f7/2 of surface Ir bonded to 9 Ir, and to C of the species; its sort is unchecked against measurements", "r²SCAN": 0.2, "RPBE": 0.16}], "agreement": {"margin": 0.1, "all methods": {"on_each_member's_sign": {"agree": 2, "disagree": 0, "too_close_to_tell": 1}, "on_each_pair's_order": {"agree": 3, "disagree": 0}}, "RPBE against r²SCAN": {"on_each_member's_sign": {"agree": 2, "disagree": 0, "too_close_to_tell": 1}, "on_each_pair's_order": {"agree": 3, "disagree": 0}, "mean_difference": -0.0133, "mean_absolute_difference_as_percent_of_the_mean_size": 6.8, "mean_absolute_difference_in_changes_between_members_as_percent_of_their_mean_size": 8.0}, "PBEsol against r²SCAN": {"on_each_member's_sign": {"agree": 1, "disagree": 0, "too_close_to_tell": 1}, "on_each_pair's_order": {"agree": 1, "disagree": 0}, "mean_difference": 0.01, "mean_absolute_difference_as_percent_of_the_mean_size": 5.1, "mean_absolute_difference_in_changes_between_members_as_percent_of_their_mean_size": 9.5}}}]}